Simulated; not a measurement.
{"formula": "ZnGeAs2", "space_group": "I-42d", "property": "piezoelectric response", "method": {"name": "r²SCAN, from the Berry phases and stresses of strained cells, the Born charges and the vibrations at Γ, at 0 K", "program": "dft", "known_error": "In our tests of r²SCAN on three crystals like wurtzite, d₃₃ was 2 to 20% from the measured one, and a soft crystal's coefficients, or those whose electrons' and atoms' parts largely cancel, can be much further off."}, "notes": ["The coefficients are the independent ones of one domain, in Voigt's notation, with x along a and y in the plane of a and b. e is for a held strain, and d for a free crystal."], "caution": "Some of these results are doubtful; see the notes after them.", "values": {"largest_longitudinal_e_C_per_m2": 0.14, "largest_longitudinal_d_pC_per_N": 1.2, "largest_shear_d_pC_per_N": 3.1, "size_of_hydrostatic_d_pC_per_N": 0.0, "largest_longitudinal_g_mV_m_per_N": 9.3, "largest_thickness_coupling_k2_percent": 0.1, "largest_shear_thickness_coupling_k2_percent": 0.2, "largest_clamped_film_e31f_C_per_m2": 0.17, "largest_harvesting_figure_GPa": 0.2, "e_C_per_m2": {"e14": -0.1, "e36": -0.17}, "d_pC_per_N": {"d14": -1.7, "d36": -3.1}, "elastic_constants_GPa": {"C11": 110, "C12": 49.4, "C13": 50.2, "C33": 110, "C44": 57.1, "C66": 55.9}}, "structure": {"cell": {"a": 5.672, "c": 11.203}, "sites": [["Zn", "4a", 0, 0, 0], ["Ge", "4b", 0, 0, 0.5], ["As", "8d", 0.2509, 0.25, 0.125]], "relaxed_in": "r²SCAN", "starting_structure": "a measured one from the Crystallography Open Database"}, "ground_state": {"method": "r²SCAN", "program": "dft", "energy_above_hull_meV_per_atom": 0, "magnetic_order": "none"}, "notes_on_the_results": {"notes": ["The longitudinal e is largest in size along (x, y, z) = (0.58, 0.58, 0.58), at −0.14 C/m². Of that, −0.72 comes from the electrons with the atoms held, and +0.58 from the atoms' shifts, to which the vibration at 272 cm⁻¹ (52% Ge and 44% As, by kinetic energy) gives +0.30.", "A plate's most nearly longitudinal thickness vibration has a coupling k² of up to 0.1%, with the plate's normal along (x, y, z) = (0.57, 0.57, 0.58). Along it, the static permittivity with the cell held is 15.1, and the stiffness against stretching is 146 GPa. A shear thickness vibration's k² is up to 0.2%, with the normal along (x, y, z) = (0.71, 0.00, 0.70).", "In a film that its substrate holds in the plane, the transverse coefficient e₃₁,f, which is the charge on its faces for a stretch in the plane, is up to 0.17 C/m² in size, with the film's normal along c. The harvesting figure e₃₁,f²/ε is up to 0.2 GPa, with the normal along c, where the film's relative permittivity is 15.5.", "In size, the largest longitudinal d is 1.2 pC/N, along (x, y, z) = (0.58, 0.58, 0.58). The largest voltage coefficient g of a plate with electrodes on its faces, which is d over the free crystal's permittivity, both along its normal, is 9.3 mV m/N, along (x, y, z) = (0.58, 0.58, 0.57). The largest shear coefficient of any cut is 3.1 pC/N in size, with the field along c, and the shear in the plane normal to the field. The crystal isn't polar, so an equal pressure on all sides gives no polarisation.", "The electrons' and the atoms' parts largely cancel, so e and the figures that follow from it are rough.", "The remaining notes are on the crystal's structure and ground state.", "Only estimates put some other structures of this formula higher, so one may still be lower. They rest partly on a stored DFT result in the DFT code's r²SCAN+rVV10, shifted by a fit to the scale of the DFT code's r²SCAN, and partly on a structure that a learned potential relaxed, and DFT didn't.", "At its size, the gap in r²SCAN is typically 20 to 40% too narrow, by our tests, and can be under half the real one."]}, "run_times": {"this_property": ["r²SCAN DFPT Γ-point phonons, permittivity and Born charges with their ground state (8 atoms, 200 k-points, 4,320-point k-mesh for the field's response in a reduced basis): 29 min on 32 vCPUs (Intel Xeon).", "r²SCAN single point with Berry-phase polarisation, 3 runs (8 atoms, 8×8×8 k-mesh): 2.1 to 3.0 min each on 4 vCPUs (Intel Xeon), summing to 7.7 min.", "r²SCAN single point with Berry-phase polarisation, 2 runs (8 atoms, 8×8×8 k-mesh): 40 to 53 s each on 16 vCPUs (AMD EPYC).", "Together these used 17 vCPU-hours."]}}